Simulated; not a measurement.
{"material": "amorphous As₂₇Si₆Te₄₉S₁₈", "family": "infrared chalcogenide glasses", "design": {"base": "Te", "second": "As", "second_percent": 27, "third": "Si", "third_percent": 6, "fourth": "S", "fourth_percent": 18}, "nominal_atomic_percent": {"As": 27.0, "S": 18.0, "Si": 6.0, "Te": 49.0}, "method": "One cell of this glass, which learned potentials quenched from the melt and DFT then relaxed. One cell's values scatter about the glass's. The melts were cooled under a load, which was chosen to bring six trial glasses near their measured densities. So fast a quench leaves more disorder than a real glass has, and the composition may really crystallise or unmix. The cells were relaxed in r²SCAN+rVV10 at one k-point, without spin, first by VASP and then more tightly by our DFT code, which moved this cell's atoms by up to 0.05 Å. The density, the neighbours, the spectrum and HSE06's levels are our DFT code's, of the cells as it left them. The moduli, the formation energy and any dielectric constant are VASP's, of the cells as VASP had left them. A cell counts as relaxed if no force is over 0.15 eV/Å. A learned potential proposes how the ions follow a strain or a field, and directions in which it slides are pinned. That can leave one cell's modulus a fifth too high. The moduli are Voigt's averages, an upper bound. Neighbours are counted within 0.4 Å of the sum of their covalent radii but not across four-membered rings, and their means are over the atoms. The mean bond length averages each kind of bond's median. The formation energy is from the elements' crystals and molecules, whose runs had their own cutoff and k-meshes, with no correction. The electrons' responses are plain r²SCAN's. The spectrum is our DFT code's, of independent electrons on a 2×2×2 mesh, with the empty bands raised by HSE06's shift. Tauc's line is fitted where α is 100,000 to 400,000 per cm. The index is at 1550 nm, from that spectrum alone. The index leaves out the defects' absorption, below the Tauc gap or under 0.25 eV in r²SCAN. From that cut up to the foot of the range of Tauc's fit, or to 0.2 eV above the cut if that is higher, ε₂ is capped by a curve of Tauc's form, (1 − cut/E)², which is scaled to meet the spectrum there, so that ε₂ falls to zero with no step. That shape is a choice. The cut, and the share of ε₂ that the cap keeps, are the whole glass's. A nearly gapless cell's index can be a fifth from the others'. In plain r²SCAN this cell's gap is 0.27 eV at Γ, but 0.02 eV on the spectrum's mesh, so a gap at Γ overstates its band gap.", "check_against_measurements": {"summary": "Against measurements on chalcogenide films and glasses, this method's mean error, and its root-mean-square error in a change, were: density 3% low and 4% (32 cases, and 1 with no value); Young's modulus 14% low and 20% (32 cases); index 7% high and 11% (18 cases); dielectric constant κ 4% high and 24% (8 cases, and 2 with no value); Tauc gap 22% low and 29% (27 cases). Over amorphous materials of all sorts, they were 1% high and 2% for 50 bond lengths, and 1% high and 13% for 53 coordination numbers. Between like materials the Tauc gap did no better than predicting no change. There were too few cases to judge dielectric constant κ. No formation energy or thermal conductivity was compared. The check didn't have the cap on the spectrum, or our DFT code's relaxation, spectra and levels, so the errors with those are untested.", "properties": {"density": {"bar": "met", "least_change_taken_as_resolved": "10%"}, "Young's modulus": {"bar": "missed, with an error in a change of 20%, against a bar of 13% and 44% for predicting no change", "least_change_taken_as_resolved": "22%"}, "refractive index": {"bar": "missed, with an error in a change of 11%, against a bar of 3.5% and 22% for predicting no change", "least_change_taken_as_resolved": "13%"}, "mean bond length": {"bar": "missed, with an error in a change of 2.7% among films, against a bar of 2% and 22% for predicting no change", "least_change_taken_as_resolved": "4%"}, "mean coordination number": {"bar": "missed, with an error in a change of 13% (15% among films), against a bar of 10% and 69% for predicting no change", "least_change_taken_as_resolved": "17%"}}, "failed": {"Tauc gap, between like materials": "an error in a change of 29%, against a bar of 9% and 24% for predicting no change"}}, "atoms_in_the_cell": {"As": 28, "S": 18, "Si": 6, "Te": 50}, "density_g_per_cm3": 4.728, "youngs_modulus_gpa": null, "mean_coordination": 2.451, "mean_bond_length_angstrom": 2.545, "formation_energy_ev_per_atom": -0.024, "refractive_index": 3.568, "tauc_gap_ev": 0.936, "bulk_modulus_gpa": null, "shear_modulus_gpa": null, "hse06_gap_between_levels_at_gamma_ev": 0.402, "failures": ["It gave no response to a field. As VASP had left it, its gap in r²SCAN is under 0.25 eV, which is too narrow for a finite field."], "structure_from_the_learned_potential": {"cubic_cell_side_angstrom": 14.682, "positions_angstrom": {"As": [[7.284, 14.485, 2.278], [7.993, 7.724, 13.799], [10.674, 11.919, 13.078], [11.869, 8.416, 7.076], [12.072, 7.139, 3.832], [9.435, 12.131, 1.399], [5.256, 7.975, 3.968], [10.911, 0.251, 3.345], [6.233, 14.047, 6.277], [11.156, 9.985, 11.592], [5.953, 1.85, 8.568], [2.04, 6.887, 3.032], [0.65, 3.438, 5.397], [4.329, 5.924, 2.983], [10.437, 6.934, 5.691], [6.463, 3.884, 9.904], [13.276, 13.931, 10.384], [14.444, 1.804, 0.038], [5.026, 7.192, 6.376], [4.922, 0.498, 10.449], [4.549, 6.118, 0.485], [3.463, 11.28, 11.252], [2.346, 7.358, 0.594], [14.418, 2.277, 12.259], [1.827, 11.653, 14.101], [9.058, 8.806, 4.826], [0.411, 9.504, 4.99], [12.143, 5.709, 0.884]], "S": [[7.459, 11.753, 8.899], [13.583, 4.43, 12.337], [9.859, 14.364, 8.386], [8.999, 14.242, 0.621], [1.121, 4.642, 8.764], [1.125, 6.996, 11.342], [11.549, 14.552, 5.493], [7.729, 8.99, 6.733], [0.674, 5.898, 0.073], [8.179, 0.137, 5.355], [3.072, 5.983, 6.093], [9.079, 10.843, 14.247], [2.376, 4.127, 12.168], [9.659, 11.698, 6.054], [2.352, 9.947, 12.721], [4.104, 5.681, 9.52], [6.079, 11.817, 5.792], [10.595, 6.765, 2.122]], "Si": [[9.356, 12.594, 9.484], [3.062, 4.803, 7.843], [9.743, 13.819, 6.335], [0.741, 5.403, 12.722], [2.2, 5.384, 10.45], [7.749, 11.11, 6.871]], "Te": [[9.081, 6.696, 9.672], [0.984, 13.908, 11.541], [10.027, 4.695, 12.547], [0.587, 12.543, 7.757], [1.946, 8.914, 8.743], [5.562, 2.554, 12.016], [9.777, 3.734, 4.371], [7.668, 3.195, 2.695], [5.603, 11.92, 12.651], [11.482, 7.065, 13.394], [7.635, 7.209, 3.258], [2.778, 9.831, 6.216], [2.411, 0.825, 9.614], [13.828, 0.392, 8.078], [3.686, 2.461, 7.186], [12.903, 4.252, 6.289], [11.796, 7.085, 9.389], [0.078, 1.267, 4.092], [5.908, 0.868, 0.286], [4.263, 11.993, 0.469], [2.547, 13.799, 6.062], [7.05, 11.802, 2.401], [1.659, 12.906, 3.626], [14.26, 7.467, 6.484], [8.502, 2.306, 10.338], [4.437, 9.3, 9.855], [6.83, 5.241, 6.572], [2.098, 0.619, 14.421], [12.133, 2.621, 3.181], [0.733, 10.323, 1.447], [12.949, 9.743, 0.001], [7.453, 5.161, 13.524], [0.818, 4.465, 2.987], [5.885, 3.017, 4.909], [13.504, 11.418, 5.822], [12.165, 9.735, 3.406], [12.862, 13.403, 2.43], [13.751, 10.216, 12.006], [4.868, 0.186, 4.162], [7.889, 8.659, 11.265], [12.526, 3.079, 8.879], [3.74, 2.101, 1.499], [12.044, 1.302, 11.631], [9.044, 13.546, 11.755], [12.884, 14.334, 14.517], [3.348, 10.732, 3.222], [11.289, 11.047, 9.217], [9.847, 3.286, 8.071], [10.985, 3.378, 0.293], [5.518, 8.463, 14.44]]}}, "structure_relaxed_by_dft": {"cubic_cell_side_angstrom": 14.796, "positions_angstrom": {"As": [[7.332, 14.721, 2.321], [8.028, 7.625, 13.879], [10.697, 11.935, 13.239], [11.967, 8.537, 7.204], [12.11, 7.355, 3.967], [9.393, 12.28, 1.327], [5.224, 8.107, 4.04], [10.965, 0.104, 3.431], [6.399, 14.213, 6.475], [11.276, 10.053, 11.676], [6.069, 2.109, 8.456], [1.985, 6.761, 3.045], [0.616, 3.44, 5.537], [4.349, 5.981, 3.119], [10.479, 7.069, 5.812], [6.543, 3.901, 10.128], [13.641, 13.873, 10.607], [14.504, 1.966, 14.742], [5.074, 7.24, 6.453], [5.106, 0.482, 10.186], [4.575, 5.929, 0.596], [3.216, 11.42, 11.129], [2.335, 7.07, 0.579], [14.577, 2.256, 12.22], [1.789, 11.811, 14.253], [9.055, 8.923, 4.952], [0.529, 9.396, 5.02], [12.291, 5.978, 1.002]], "S": [[7.561, 11.787, 9.1], [13.773, 4.429, 12.129], [9.933, 14.421, 8.501], [8.975, 14.425, 0.625], [1.135, 4.741, 8.831], [1.274, 7.014, 11.546], [11.667, 14.486, 5.582], [7.724, 9.061, 6.843], [0.716, 5.535, 0.039], [8.319, 0.134, 5.447], [3.041, 6.127, 6.17], [8.977, 10.943, 14.331], [2.452, 4.061, 12.147], [9.694, 11.751, 6.215], [2.378, 10.158, 12.801], [4.153, 5.73, 9.552], [6.128, 11.982, 6.008], [10.701, 7.043, 2.212]], "Si": [[9.457, 12.659, 9.612], [3.058, 4.903, 7.891], [9.832, 13.872, 6.451], [0.807, 5.306, 12.752], [2.273, 5.424, 10.515], [7.789, 11.193, 7.049]], "Te": [[9.236, 6.65, 9.778], [1.272, 14.182, 11.679], [10.236, 4.63, 12.689], [0.787, 12.459, 7.696], [1.963, 8.887, 8.869], [5.685, 2.279, 12.041], [9.78, 3.935, 4.336], [7.789, 3.249, 2.571], [5.024, 12.838, 12.555], [11.672, 7.214, 13.582], [7.617, 7.387, 3.326], [2.722, 9.934, 6.386], [2.567, 0.903, 9.553], [13.993, 14.759, 8.17], [3.723, 2.607, 7.137], [12.952, 4.348, 6.195], [11.94, 7.084, 9.426], [14.697, 1.173, 4.418], [5.696, 1.066, 0.562], [4.279, 12.089, 0.341], [2.629, 13.997, 6.239], [7.067, 12.059, 2.5], [1.855, 13.502, 3.639], [14.352, 7.527, 6.674], [8.587, 2.286, 10.245], [4.429, 9.376, 9.991], [6.823, 5.266, 6.528], [2.094, 0.866, 14.631], [12.072, 2.527, 3.394], [0.94, 10.323, 1.504], [13.042, 9.623, 14.699], [7.617, 5.074, 13.461], [0.908, 4.297, 3.075], [5.927, 3.022, 4.724], [13.639, 11.349, 5.487], [12.161, 9.959, 3.408], [13.066, 13.63, 2.399], [13.858, 10.305, 12.133], [5.023, 0.135, 4.355], [8.033, 8.592, 11.36], [12.562, 2.939, 8.664], [3.504, 2.249, 1.864], [12.258, 1.237, 11.501], [9.177, 13.622, 11.889], [12.934, 14.604, 14.632], [3.132, 11.004, 3.234], [11.411, 11.139, 9.327], [9.897, 3.191, 7.921], [11.213, 3.618, 0.332], [5.483, 8.207, 14.436]]}}, "structure_as_vasp_had_left_it": {"cubic_cell_side_angstrom": 14.791, "positions_angstrom": {"As": [[7.328, 14.707, 2.321], [8.03, 7.636, 13.889], [10.712, 11.93, 13.241], [11.957, 8.546, 7.193], [12.114, 7.345, 3.962], [9.409, 12.279, 1.339], [5.22, 8.101, 4.025], [10.966, 0.062, 3.427], [6.406, 14.211, 6.489], [11.29, 10.048, 11.667], [6.074, 2.12, 8.453], [1.974, 6.755, 3.039], [0.606, 3.418, 5.536], [4.341, 5.969, 3.112], [10.476, 7.061, 5.805], [6.538, 3.92, 10.123], [13.63, 13.872, 10.61], [14.485, 1.983, 14.737], [5.068, 7.237, 6.441], [5.105, 0.493, 10.184], [4.571, 5.922, 0.588], [3.208, 11.414, 11.127], [2.327, 7.064, 0.568], [14.561, 2.263, 12.211], [1.809, 11.807, 14.261], [9.052, 8.916, 4.934], [0.536, 9.406, 5.017], [12.288, 5.97, 1.002]], "S": [[7.575, 11.746, 9.105], [13.763, 4.439, 12.111], [9.9, 14.41, 8.495], [8.96, 14.414, 0.623], [1.128, 4.75, 8.821], [1.277, 7.014, 11.542], [11.662, 14.468, 5.586], [7.716, 9.05, 6.823], [0.713, 5.522, 0.031], [8.318, 0.125, 5.437], [3.036, 6.125, 6.16], [9.003, 10.928, 14.344], [2.443, 4.058, 12.13], [9.686, 11.738, 6.209], [2.389, 10.151, 12.808], [4.146, 5.733, 9.541], [6.119, 11.979, 6.028], [10.699, 7.03, 2.214]], "Si": [[9.458, 12.644, 9.607], [3.049, 4.909, 7.883], [9.826, 13.857, 6.446], [0.803, 5.304, 12.74], [2.268, 5.427, 10.505], [7.787, 11.179, 7.047]], "Te": [[9.224, 6.669, 9.775], [1.273, 14.185, 11.684], [10.232, 4.654, 12.669], [0.771, 12.46, 7.701], [1.959, 8.884, 8.868], [5.683, 2.294, 12.042], [9.77, 3.915, 4.329], [7.776, 3.234, 2.556], [5.009, 12.853, 12.545], [11.671, 7.223, 13.581], [7.615, 7.372, 3.309], [2.733, 9.94, 6.385], [2.563, 0.915, 9.548], [13.976, 14.777, 8.172], [3.717, 2.612, 7.132], [12.944, 4.335, 6.208], [11.936, 7.093, 9.42], [14.685, 1.154, 4.394], [5.679, 1.049, 0.559], [4.306, 12.081, 0.345], [2.622, 14.006, 6.252], [7.089, 12.034, 2.524], [1.866, 13.512, 3.637], [14.35, 7.537, 6.663], [8.576, 2.292, 10.252], [4.432, 9.372, 9.99], [6.823, 5.254, 6.513], [2.08, 0.872, 14.631], [12.046, 2.498, 3.366], [0.96, 10.311, 1.517], [13.057, 9.634, 14.706], [7.61, 5.084, 13.465], [0.898, 4.283, 3.07], [5.904, 3.021, 4.712], [13.635, 11.362, 5.485], [12.161, 9.956, 3.396], [13.083, 13.6, 2.388], [13.877, 10.296, 12.126], [5.016, 0.119, 4.368], [8.032, 8.614, 11.37], [12.555, 2.941, 8.693], [3.496, 2.259, 1.872], [12.234, 1.236, 11.515], [9.168, 13.602, 11.887], [12.918, 14.607, 14.622], [3.166, 11.008, 3.239], [11.444, 11.159, 9.325], [9.895, 3.19, 7.92], [11.197, 3.611, 0.317], [5.481, 8.218, 14.454]]}}, "notes_on_the_results": {"why_null": "Values of youngs_modulus_gpa, bulk_modulus_gpa and shear_modulus_gpa that aren't known to be sound are left out."}, "run_times": ["melt and quench on a learned NEP in LAMMPS, and an anneal on PET-MAD-S 1.6, 6 runs (98 to 102 atoms): 808 to 1,029 s each on 4 vCPUs (AMD EPYC, Intel Xeon).", "r²SCAN+rVV10 relaxation in our DFT code, 6 runs (98 to 102 atoms): 85 to 390 s each on 8 vCPUs (AMD EPYC).", "r²SCAN optical spectrum and HSE06 levels in our DFT code, 6 runs (98 to 102 atoms): 117 to 169 s each on 16 vCPUs (AMD EPYC, Intel Xeon)."]}